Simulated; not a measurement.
{"molecule": "SiHF2I", "what": "The cross section and rate for the ionisation of difluoroiodosilane by electrons, with its polarisability, in the gas", "formula": "HF2ISi", "about": "Each species is calculated as one molecule in vacuum, in its lowest form found. Molecules are chosen to fill series, and some have never been made.", "series": ["The ions of SiF2IX, in the gas", "The ions of SiHIX2, in the gas", "The ions of SiHF2X, in the gas", "The ions of SiHFₙI, in the gas"], "method": {"structure": "The lowest form found of the neutral, a singlet, from starts that the learned potential OrbMol-v2 proposed. It was relaxed in ωB97X-D3(BJ), in PySCF.", "cross_section": "The binary-encounter-Bethe (BEB) model of Kim and Rudd (Phys. Rev. A 50, 3954), a formula with no fitted constant, on the binding and kinetic energies of Hartree–Fock orbitals from PySCF 2.15.1. Those are in def2-TZVP. The level with the largest share (93%) of the orbital that ωB97X-D3(BJ)'s ion lacks is moved to ωB97M-V's vertical ionisation energy, as is any that lies above that, and the others keep Hartree–Fock's energies, which are often too deep. The rates depend strongly on those levels, so they're rougher than the peak. It's the total over all the ions that a collision gives, but leaves out excitation followed by autoionisation. Orbitals of like energies are listed together. Atoms beyond Ne have that basis uncontracted, and SBKJC core potentials, after Huo and Kim (Chem. Phys. Lett. 319, 576). Ionisation from those cores is left out.", "on_G₀W₀'s_levels": "The same sum, on ωB97X-D3(BJ)'s orbitals in that basis, with their binding energies from PySCF's G₀W₀ (density-fitted, by analytic continuation), and with no level moved. Each estimates a band of the photoelectron spectrum, without spin–orbit coupling, though beyond about 20 eV a real band often breaks up into satellites. Levels that DFT puts deeper than 40 eV only keep DFT's energies, and are marked so. A level's make-up is Löwdin's, in the free atoms' orbitals.", "dipole_and_polarisability": "ωB97M-V without its VV10 term, in PySCF, with all electrons in x2c-TZVPPall and diffuse functions. The polarisability is the electronic part alone, from the dipole in small static fields."}, "checks_against_measurements": ["On 13 measured peak cross sections of main-group molecules (etchants, CO2 and halides of Si, Ga, Ge and Sn), BEB on Hartree–Fock's levels is off by a mean of 1.54 Å² (20.6%), and it misses the limits that were set beforehand (20% in values, 50% in their differences, and 85% of those with the right sign). Its mean signed error is -9.8%, and its largest is 3.71 Å². Its differences between related molecules are 38% off, and 10 of the 11 that are clearly not zero have the right sign. On those 13, BEB on G₀W₀'s levels is off by 22.7%, and misses the limits too. On 7 more (alcohols, oxides of nitrogen and C2H2), which are too few to judge, the two are off by 12.5% and 20.6%, or 16.1% and 19.5% with a rough value for SiMe4.", "The rates, and the cross sections away from the peak, aren't checked.", "On 240 measured photoelectron bands up to 20 eV, of 50 small closed-shell molecules with no metal (matched in order), G₀W₀ is off by a mean of 0.24 eV (1.6%) and at most 1.0 eV, which passes the limit of 3% that was set beforehand. On 58 measured first bands of closed shells, many with heavy atoms, G₀W₀ is off by a mean of 0.15 eV (1.3%) and at most 0.5 eV, which passes the limit of 3% that was set beforehand. Radicals' aren't checked.", "On 16 measured polarisabilities (of hydrides, halides, three metallocenes and OsO4), ωB97M-V is off by a mean of 0.31 Å³ (3.6%), which passes the limit of 6% that was set beforehand, as do its trends. It had no case like this one, so this counts as unchecked."], "vertical_ionisation_energy_eV": {"ωB97M-V": 10.36, "PBE0-D3(BJ)": 10.39, "r²SCAN-D4": 10.38, "B2GP-PLYP-D3(BJ)": 10.39, "CCSD(T)": 10.43}, "Hartree–Fock_orbitals_[binding_eV,kinetic_eV,electrons]": [[10.9, 13.8, 4, "moved to the ionisation energy"], [12.9, 20.9, 2], [16.1, 33.3, 2], [18.1, 86.2, 2], [18.6, 83.2, 2], [19.4, 72.6, 4], [20.1, 79.8, 2], [22.0, 62.5, 2], [25.4, 12.2, 2], [44.1, 102.4, 4], [716.1, 1013.4, 4]], "BEB_cross_section_Å²": {"12 eV": 0.606, "15 eV": 1.82, "20 eV": 3.65, "30 eV": 6.51, "50 eV": 8.75, "70 eV": 9.22, "100 eV": 8.97, "200 eV": 7.19, "500 eV": 4.3, "1000 eV": 2.63}, "its_peak": {"eV": 74, "Å²": 9.22}, "BEB_rate_coefficient_for_Maxwellian_electrons_m³_per_s": {"kT = 2 eV": {"value": 2.9e-16, "with_the_methods'_highest_and_lowest_ionisation_energies": [2.8e-16, 2.9e-16]}, "kT = 3 eV": {"value": 2.3e-15, "with_the_methods'_highest_and_lowest_ionisation_energies": [2.2e-15, 2.3e-15]}, "kT = 5 eV": {"value": 1.4e-14, "with_the_methods'_highest_and_lowest_ionisation_energies": [1.4e-14, 1.4e-14]}, "kT = 10 eV": {"value": 6.7e-14, "with_the_methods'_highest_and_lowest_ionisation_energies": [6.6e-14, 6.7e-14]}}, "on_G₀W₀'s_levels": {"G₀W₀_levels_[binding_eV,kinetic_eV,electrons,make-up]": [[10.7, 14.7, 4, "94% I 5p"], [12.5, 26.8, 2, "51% I 5p"], [15.0, 47.6, 2, "44% F 2p, 25% H 1s"], [15.9, 87.1, 2, "97% F 2p"], [16.3, 83.7, 2, "98% F 2p"], [17.1, 70.1, 2, "82% F 2p"], [17.5, 62.1, 2, "72% F 2p"], [18.1, 81.0, 2, "91% F 2p"], [19.9, 57.3, 2, "60% F 2p"], [22.1, 11.4, 2, "78% I 5s"], [38.0, 102.6, 4, "86% F 2s"], [674.3, 1012.9, 4, "100% F 1s", "DFT's"]], "BEB_cross_section_Å²": {"12 eV": 0.428, "15 eV": 1.6, "20 eV": 3.66, "30 eV": 6.83, "50 eV": 9.3, "70 eV": 9.84, "100 eV": 9.62, "200 eV": 7.75, "500 eV": 4.64, "1000 eV": 2.84}, "its_peak": {"eV": 74, "Å²": 9.86}}, "in_ωB97M-V": {"dipole_moment_D": 1.2, "mean_polarisability_Å³": 8.6}, "atoms_in_ωB97X-D3(BJ)_Å": "Si 0.000 0.000 0.000; H 1.418 0.299 -0.218; F -0.634 -0.542 -1.348; F -0.762 1.336 0.383; I -0.328 -1.618 1.725", "run_times": ["ωB97X-D3(BJ) relaxations of a neutral species, with its vibrations, and its single points in four functionals and with spin–orbit coupling, and its ions at that structure, its Hartree–Fock orbitals and its dipole in small fields, in PySCF (5 atoms): 268 s on 4 vCPUs (AMD EPYC).", "ωB97X-D3(BJ) single points of a neutral and its cation, with the neutral's Hartree–Fock orbitals and G0W0 levels, in PySCF (5 atoms): 22 s on 4 vCPUs (AMD EPYC)."]}